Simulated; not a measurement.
{"formula": "Zr5Mn4In", "space_group": "P4/mmm", "property": "relaxed structure and formation energy", "method": {"name": "r²SCAN", "program": "dft", "known_error": "On magnetic metals in our tests, it missed measured formation enthalpies by 0.08 eV per atom and volumes by 2% on average. Its competing phases and elements may have used any of our builds. Put on one zero, their energies agreed within 0.13 meV per atom in nine of ten, but about one magnetic run in fifty ended in another state."}, "notes": ["A learned potential took the relaxation's first steps, and DFT finished it. No distortion of lower symmetry was looked for, except any that an order of spins or orbitals brings, so the crystal may be unstable against one.", "The hull is built from a list of measured and predicted phases of these elements, in the same method. Most of those were relaxed by a learned potential and then loosely by DFT, which in a few left the potential's cell as it was.", "In our tests the cohesive energies of 22 transition metals missed by 0.4 eV per atom on average, and a compound carries its elements' errors in proportion.", "The states at the Fermi level are averaged over about 0.1 eV.", "A label such as Zr1 counts that element's sites, in the structure's order.", "Our list of phases has no other structure of this formula, so none was compared.", "r²SCAN can give a metal moments that are too large, or that the real one lacks, and can choose the wrong order.", "r²SCAN's large moments on Mn made several metals' volumes over 5% too large in our tests."], "caution": "Some of these results are doubtful; see the notes after them.", "structure": {"cell": {"a": 3.102, "c": 20.471}, "sites": [["Zr", "1a", 0, 0, 0], ["Zr", "2g", 0, 0, 0.1945], ["Zr", "2g", 0, 0, 0.3858], ["Mn", "2h", 0.5, 0.5, 0.0953], ["Mn", "2h", 0.5, 0.5, 0.291], ["In", "1d", 0.5, 0.5, 0.5]], "relaxed_in": "r²SCAN", "before_relaxation": {"source": "a guess, made by putting other elements into a known structure and scaling its cell", "space_group": "P4/mmm", "cell": {"a": 3.216, "c": 16.736}, "sites": [["Zr", "1a", 0, 0, 0], ["Zr", "2g", 0, 0, 0.1872], ["Zr", "2g", 0, 0, 0.3674], ["Mn", "2h", 0.5, 0.5, 0.0936], ["Mn", "2h", 0.5, 0.5, 0.2856], ["In", "1d", 0.5, 0.5, 0.5]]}}, "values": {"formation_energy_eV_per_atom": -0.097, "energy_above_hull_meV_per_atom": 124, "cohesive_energy_eV_per_atom": 4.47, "band_gap_eV": 0.0, "states_at_fermi_level_per_eV_per_atom": 0.69, "unenhanced_sommerfeld_coefficient_mJ_per_K2_per_mol_of_atoms": 1.62, "density_g_per_cm3": 6.67, "volume_Å3_per_atom": 19.69, "magnetic_order": "antiferromagnetic", "kind_of_order_is_decided_in_this_method": true, "net_moment_μB_per_formula_unit": 0.0, "dimensions_of_bonding": 3, "is_polar": false, "nearest_neighbours_Å": {"Zr–Mn": 2.93, "In–In": 3.1}, "neighbours": {"Zr1": "8 Mn at 2.94 Å and 4 Zr at 3.10 Å [cuboctahedron]", "Zr2": "8 Mn (4 at 2.95 and 4 at 2.99 Å) and 4 Zr at 3.10 Å [cuboctahedron]", "Zr3": "4 Mn at 2.93 Å, 4 Zr at 3.10 Å and 4 In at 3.21 Å [cuboctahedron]", "Mn1": "8 Zr (4 at 2.94 and 4 at 2.99 Å) and 4 Mn at 3.10 Å [cuboctahedron]", "Mn2": "8 Zr (4 at 2.93 and 4 at 2.95 Å) and 4 Mn at 3.10 Å [cuboctahedron]", "In": "4 In at 3.10 Å and 8 Zr at 3.21 Å [cuboctahedron]"}, "lowest_mixture_of_other_formulas": [{"formula": "ZrMn2", "space_group": "P6_3/mmc", "share_of_atoms": 0.6, "formation_energy_eV_per_atom": -0.171, "structure_is_from": "the Materials Project"}, {"formula": "Zr3In", "space_group": "Pm-3m", "share_of_atoms": 0.4, "formation_energy_eV_per_atom": -0.298, "structure_is_from": "the Materials Project"}], "energy_above_that_mixture_meV_per_atom": 124}, "notes_on_the_results": {"notes": ["The crystal's relaxation moved far from the starting structure.", "The formation energy is relative to ω-Zr (lower in r²SCAN than its usual form), antiferromagnetic δ-Mn (lower in r²SCAN than its usual form) and tetragonal In."]}, "run_times": {"relaxation_and_ground_state": ["The learned potential PET-OMat, first guess at the structure, which DFT may not use (10 atoms): 9 s on 4 vCPUs (AMD EPYC).", "r²SCAN single point, 3 runs (10 atoms, spin-polarised): from 27 s (50 k-points) to 65 s (288 k-points, light settings) on 4 vCPUs (AMD EPYC), summing to 2.4 min.", "r²SCAN single point, 2 runs (20 atoms, 144 k-points, spin-polarised, light settings): 31 to 66 s each on 16 vCPUs (AMD EPYC).", "r²SCAN relaxation, 7 runs (spin-polarised): from 20 s (10 atoms, 484 k-points, 4 steps) to 50 s (20 atoms, 100 k-points, 7 steps) on 16 vCPUs (AMD EPYC), summing to 3.2 min.", "r²SCAN single point, 12 runs (10 atoms, spin-polarised, light settings): from 21 s to 40 s (both of those: 242 k-points) on 4 vCPUs (AMD EPYC), summing to 6.2 min.", "r²SCAN single point, 24 runs (spin-polarised): from 12 s (20 atoms, 121 k-points, light settings) to 30 s (20 atoms, 162 k-points, light settings) on 16 vCPUs (AMD EPYC), summing to 7.6 min.", "r²SCAN single point with band energies (10 atoms, 484 k-points, bands at 126 k-points, spin-polarised): 39 s on 16 vCPUs (AMD EPYC).", "Together these used 4.1 vCPU-hours."]}}